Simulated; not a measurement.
{"formula": "La8Co3Pt", "space_group": "P1", "property": "magnetic ground state among collinear orders", "method": {"name": "r²SCAN", "program": "dft", "known_error": "On metals of V to Ni other than oxides and halides in our tests, it told rightly whether a magnet has a net moment or is an antiferromagnet in 82 of 96, made strong magnets' net moments 14% too large on average, and gave moments to 13 of 22 that have no magnetic order. Its competing phases and elements may have used any of our builds. Put on one zero, their energies agreed within 0.13 meV per atom in nine of ten, but about one magnetic run in fifty ended in another state."}, "notes": ["The moments are spins alone, and a site's is that within a sphere whose radius is about 0.4 of its atom's shortest bond.", "A label such as La3 counts that element's sites, in the structure's order.", "The values with spin–orbit coupling rest on a further run, with no atom moved and the spins started along c. All the others leave it out.", "r²SCAN puts the magnetic metals Cr, Fe and Co too low in energy beside many of their compounds, so one that has been made can seem unstable, most of all where that element is among its competing phases.", "Plain r²SCAN's moments in the antiferromagnetic metals that we tested were about right where the measured ones are large, but 1 to 2 μB too high where those are about 2 μB or less. Plain r²SCAN also gives moments, small or large, to many metals that have no magnetic order."], "caution": "Some of these results are doubtful; see the notes after them.", "structure": {"cell": {"a": 6.514, "b": 7.158, "c": 8.041, "alpha": 70.18, "beta": 77.91, "gamma": 79.39}, "sites": [["La", "1a", 0, 0, 0], ["La", "1a", 0.0213, 0.8468, 0.4805], ["La", "1a", 0.097, 0.3185, 0.5008], ["La", "1a", 0.4427, 0.1901, 0.1652], ["La", "1a", 0.4535, 0.6948, 0.7644], ["La", "1a", 0.5836, 0.1432, 0.7219], ["La", "1a", 0.6093, 0.6594, 0.3258], ["La", "1a", 0.9318, 0.4913, 0.0087], ["Co", "1a", 0.4707, -0.0019, 0.492], ["Co", "1a", 0.5747, 0.8228, 1.0178], ["Co", "1a", 0.8157, 0.1236, 0.3289], ["Pt", "1a", 0.2276, 0.6363, 0.1713]], "relaxed_in": "r²SCAN", "starting_structure": "a calculated one from the Alexandria database"}, "values": {"magnetic_order": "antiferromagnetic", "kind_of_order_is_decided_in_this_method": false, "net_moment_μB_per_formula_unit": 0.0, "site_moments_μB": {"La3": [0.04, -0.04], "Co1": [0.14, -0.14], "Co3": [0.25, -0.25]}, "with_spin_orbit": {"sizes_of_spin_moments_μB": {"Co": {"from": 0.0, "to": 0.25}}}, "without_it_on_the_same_k_points": {"sizes_of_spin_moments_μB": {"Co": {"from": 0.0, "to": 0.26}}}, "list_of_orders": [{"order": "the ground state's order (spins opposed in all of the Co3–Co3 pairs at 6.51 Å and all at 7.16 Å)", "energy_meV_per_magnetic_atom": -1.6}, {"order": "spins opposed in none of the Co3–Co3 pairs at 6.51 Å and all at 7.16 Å", "energy_meV_per_magnetic_atom": -0.5}, {"order": "parallel spins", "energy_meV_per_magnetic_atom": 0}, {"order": "spins opposed in all of the Co3–Co3 pairs at 6.51 Å and none at 7.16 Å", "energy_meV_per_magnetic_atom": 0.2}]}, "ground_state": {"method": "r²SCAN", "program": "dft", "energy_above_hull_meV_per_atom": 88}, "notes_on_the_results": {"notes": ["By their coarse meshes of k-points, the list's energies can be several meV off.", "The magnetic order is undecided, since the lowest states are too close to rank with confidence. One of them has a net moment of 0.6 μB per formula unit, and the values are for another. Spins are parallel out to 2.51 Å, and opposed in all of the Co1–Co3 pairs at 4.57 Å and in all of the Co1–Co1 pairs at 6.51 Å. The spins form alternating (1 −1 2) layers, 2.7 Å apart. DFT often gives a metal weak moments that the real one lacks, so this one's may not be real.", "This is the lowest state found from nine collinear starts. The list's distances and energies, per magnetic atom, are from rougher runs with fewer k-points, on the structure relaxed from parallel spins. With the full k-points, and relaxed only where that promised a gain, this state lies 1.4 meV per magnetic atom below parallel spins. Relaxing this order promised next to no gain, so its structure is the one to which the parallel start relaxed. The list leaves out the state without moments, which lies at +6.5. The atoms that count as magnetic here are 2/3 of the Co."]}}